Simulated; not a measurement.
{"formula": "SnGeTe3", "space_group": "P-31m", "property": "electric field gradients and quadrupole couplings", "method": {"name": "r²SCAN+rVV10", "program": "dft", "known_error": "In our tests on 74 crystals, 83 quadrupole couplings of various elements lay typically 10% from the measured ones, and within 25% four times in five, though small ones can be far off."}, "notes": ["The gradients are for atoms at rest. Vzz is the tensor's principal value of largest size. A coupling is the size of eQVzz/h, for the isotope's tabulated quadrupole moment Q (Stone, IAEA, INDC(NDS)-0833, 2021).", "Spin–orbit coupling is left out, which can move the gradients at and beside Sn and Te. In our tests it moved some heavy elements' by next to nothing, and Bi's in Bi₂Se₃ by over half."], "caution": "Some of these results are doubtful; see the notes after them.", "values": {"sites": {"Sn": {"Vzz_1e21_V_per_m2": 1.03, "asymmetry": 0.0}, "Ge": {"Vzz_1e21_V_per_m2": -3.66, "asymmetry": 0.0, "Vzz_axis": "along c (towards a neighbouring Ge)", "isotope": "73Ge", "quadrupole_coupling_size_MHz": 17.4, "highest_NQR_line_MHz": 2.89}, "Te": {"Vzz_1e21_V_per_m2": 35.4, "asymmetry": 0.54}}}, "structure": {"cell": {"a": 7.153, "c": 7.173}, "sites": [["Sn", "2c", "1/3", "2/3", 0], ["Ge", "2e", 0, 0, 0.1691], ["Te", "6k", 0.3438, 0, 0.2791]], "relaxed_in": "r²SCAN+rVV10", "starting_structure": "a calculated one from the Alexandria database"}, "ground_state": {"method": "r²SCAN+rVV10", "program": "dft", "energy_above_hull_meV_per_atom": 0, "magnetic_order": "none"}, "notes_on_the_results": {"notes": ["By Löwdin's projections, Ge's p orbital along the axis of Vzz holds 0.89 electrons, and the two across it 0.84 each on average. These counts move charge from anions to cations, so they compare only between sites with like neighbours, and to about 0.03 electron. In our tests an imbalance of under 0.2 electron followed the gradient poorly.", "At Sn and Te, a coarser mesh of k-points may change the gradient by up to a quarter, or by 0.04 × 10²¹ V/m² where it is small.", "The remaining notes are on the crystal's structure and ground state.", "Learned potentials relaxed some other structures of this formula and put them higher, and DFT didn't calculate them, so one may still be lower."]}, "run_times": {"this_property": ["r²SCAN+rVV10 single point with electric field gradients, 2 runs (10 atoms): 14 s (9×9×9 k-mesh) and 24 s (1,500 k-points) on 16 vCPUs (AMD EPYC).", "r²SCAN+rVV10 single point (10 atoms, 7×7×7 k-mesh): 14 s on 16 vCPUs (AMD EPYC).", "Together these used 14 vCPU-minutes."]}}